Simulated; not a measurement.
{"formula": "BaNiSb2", "space_group": "Fmm2", "property": "relaxed structure and formation energy", "method": {"name": "r²SCAN+rVV10", "program": "dft"}, "notes": ["A learned potential took the relaxation's first steps, and DFT finished it. No distortion of lower symmetry was looked for, except any that an order of spins or orbitals brings, so the crystal may be unstable against one.", "The values with spin–orbit coupling rest on a further run, with no atom moved. All the others leave it out.", "The hull is built from a list of measured and predicted phases of these elements, in the same method. Most of those were relaxed by a learned potential and then loosely by DFT, which in a few left the potential's cell as it was.", "In our tests the cohesive energies of 22 transition metals missed by 0.4 eV per atom on average, and a compound carries its elements' errors in proportion.", "The states at the Fermi level are averaged over about 0.1 eV.", "A label such as Sb1 counts that element's sites, in the structure's order.", "The formation energy is relative to bcc Ba, ferromagnetic fcc Ni and rhombohedral Sb."], "values": {"formation_energy_eV_per_atom": -0.678, "energy_above_hull_meV_per_atom": 70, "cohesive_energy_eV_per_atom": 3.86, "band_gap_eV": 0.0, "states_at_fermi_level_per_eV_per_atom": 0.57, "unenhanced_sommerfeld_coefficient_mJ_per_K2_per_mol_of_atoms": 1.34, "density_g_per_cm3": 6.49, "volume_Å3_per_atom": 28.13, "magnetic_order": "none", "formation_energy_with_spin_orbit_eV_per_atom": -0.679, "band_gap_with_spin_orbit_eV": 0.0, "states_at_fermi_level_with_spin_orbit_per_eV_per_atom": 0.58, "dimensions_of_bonding": 3, "is_polar": true, "nearest_neighbours_Å": {"Ni–Sb": 2.52, "Sb–Sb": 2.88, "Ba–Sb": 3.55}, "neighbours": {"Ba": "8 Sb at 3.55 to 3.61 Å and 4 Ni at 3.64 Å [1 more Sb at 4.04 Å]", "Ni": "4 Sb at 2.52 Å, 4 Ni (2 at 3.13 and 2 at 3.18 Å) and 4 Ba at 3.64 Å", "Sb1": "4 Ni at 2.52 Å and 4 Ba (1 at 3.56, 1 at 3.57 and 2 at 3.61 Å) [1 more Ba at 4.04 Å]", "Sb2": "4 Sb (1 at 2.88, 2 at 3.15 and 1 at 3.48 Å) and 4 Ba (2 at 3.55 and 2 at 3.59 Å)"}, "lowest_mixture_of_other_formulas": [{"formula": "NiSb", "space_group": "P6_3/mmc", "share_of_atoms": 0.5, "formation_energy_eV_per_atom": -0.273, "structure_is_from": "the Materials Project"}, {"formula": "Ba5Sb4", "space_group": "Cmce", "share_of_atoms": 0.281, "formation_energy_eV_per_atom": -1.316, "structure_is_from": "the Materials Project"}, {"formula": "Ba3Sb4", "space_group": "Fdd2", "share_of_atoms": 0.219, "formation_energy_eV_per_atom": -1.104, "structure_is_by_analogy": true}], "energy_above_that_mixture_meV_per_atom": 70}, "structure": {"cell": {"a": 6.353, "b": 22.624, "c": 6.262}, "sites": [["Ba", "8c", 0, 0.1229, 0], ["Ni", "8b", 0.25, 0.25, 0.2495], ["Sb", "8c", 0, 0.1985, 0.4993], ["Sb", "8d", 0.2263, 0, 0.268]], "relaxed_in": "r²SCAN+rVV10", "before_relaxation": {"source": "a calculated one from the Alexandria database", "space_group": "Fmm2", "cell": {"a": 6.413, "b": 22.856, "c": 6.34}, "sites": [["Ba", "8c", 0, 0.1234, 0], ["Ni", "8b", 0.25, 0.25, 0.2495], ["Sb", "8c", 0, 0.1982, 0.4995], ["Sb", "8d", 0.2274, 0, 0.2665]]}}, "notes_on_the_results": {"notes": ["Another structure of this formula, one built by analogy with a form of BaPdSb₂, in space group Cmcm, lies 62 meV per atom below the crystal. That structure has a formation energy of −0.741 eV per atom and 25.9 Å³ per atom, and is listed with 8 atoms in its primitive cell. On its own mesh of k-points, that structure's gap is zero in r²SCAN+rVV10.", "No lower state came from starting with parallel or opposed spins."], "on_the_method": {"known_error": "On compounds with a large volume per atom in our tests, it missed measured formation enthalpies by 0.06 eV per atom and volumes by 1.7% on average. Its competing phases and elements may have used any of our builds. Put on one zero, their energies agreed within 0.13 meV per atom in nine of ten, but about one magnetic run in fifty ended in another state."}}, "run_times": {"relaxation_and_ground_state": ["The learned potential PET-OMat, first guess at the structure, which DFT may not use (8 atoms): 13 s on 4 vCPUs (AMD EPYC).", "r²SCAN+rVV10 single point, 5 runs (8 atoms): from 17 s (144 k-points, light settings) to 47 s (144 k-points, spin-polarised, light settings) on 4 vCPUs (Intel Xeon), summing to 2.3 min.", "r²SCAN+rVV10 single point, 5 runs: from 17 s to 25 s (both of those: 16 atoms, 72 k-points, spin-polarised, light settings) on 16 vCPUs (Intel Xeon), summing to 99 s.", "r²SCAN+rVV10 relaxation (8 atoms, 189 k-points, 5 steps): 28 s on 16 vCPUs (Intel Xeon).", "r²SCAN+rVV10 single point with band energies (8 atoms, 200 k-points, bands at 215 k-points): 22 s on 16 vCPUs (Intel Xeon).", "r²SCAN+rVV10 single point with density of states (8 atoms, 135 k-points, 1,080-point k-mesh for the density of states): 48 s on 16 vCPUs (Intel Xeon).", "r²SCAN+rVV10+SOC single point with density of states (8 atoms, 135 k-points, 1,080-point k-mesh for the density of states): 1.8 min on 16 vCPUs (Intel Xeon).", "Together these used 91 vCPU-minutes."]}}